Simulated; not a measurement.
{"formula": "VI2Br", "space_group": "C2/m", "property": "refractive index and optical absorption", "method": {"name": "r²SCAN+U+rVV10 by independent particles, moved to HSE06's gap, without excitons, local fields, phonons or spin–orbit coupling", "program": "dft", "known_error": "We have no test on magnets, and in our tests on 54 other crystals with direct gaps over 1.2 eV, it missed the refractive index measured below the gap by 3% on average."}, "notes": ["Spin–orbit coupling, which is left out, narrows the band gap by an estimated 0.07 eV, and may move the onsets by as much.", "HSE06 can hold up moments and open a false gap in a compound that is really a metal, as many with one d electron or a mixed valence are.", "The onsets share the error of HSE06's gap. In our tests on 44 magnetic insulators of 3d metals, HSE06 missed the measured gap, mostly an edge of absorption, by 0.7 eV on average, and was usually too wide.", "Coordinates of k are in the reciprocal axes of the conventional cell.", "The remaining notes are on the crystal's structure and ground state.", "In our tests on five chlorides and bromides, the gap in r²SCAN with a U was up to 1.5 eV too narrow.", "r²SCAN+U+rVV10 can choose the wrong magnetic order, or give one to a crystal that really has none."], "caution": "Some of these results are doubtful; see the notes after them.", "values": {"refractive_index_at_long_wavelengths": 2.36, "electronic_permittivity": 5.58, "refractive_index_at_589_nm": 2.88, "refractive_index_at_589_nm_by_polarisation": {"at 40° from c": 2.28, "at 20° from a": 2.31, "along b": 3.83}, "birefringence_at_long_wavelengths": 0.257, "birefringence_at_589_nm": 1.55, "abbe_number": null, "onset_of_direct_absorption_at_1_per_μm_eV": 1.69, "onset_above_band_gap_eV": 0.29, "onset_of_direct_absorption_at_10_per_μm_eV": 1.92, "direct_absorption_at_589_nm_per_μm": 16, "efficiency_of_an_ideal_solar_cell_0.5_μm_thick_by_direct_absorption_percent": 24.0}, "structure": {"cell": {"a": 6.986, "b": 11.45, "c": 7.065, "beta": 109.6}, "sites": [["V", "4g", 0, 0.1661, 0], ["I", "8j", 0.2474, 0.1742, 0.7599], ["Br", "4i", 0.2093, 0, 0.2199]], "relaxed_in": "r²SCAN+U+rVV10 (U = 1 eV on V)", "starting_structure": "a calculated one, made by putting other elements into a structure from the Materials Project or the Crystallography Open Database and relaxing it with the learned potential PET-OMat"}, "ground_state": {"method": "r²SCAN+U+rVV10", "program": "dft", "energy_above_hull_meV_per_atom": 17, "magnetic_order": "ferromagnetic", "kind_of_order_is_decided_in_this_method": false}, "notes_on_the_results": {"notes": ["Every transition is moved up by 0.94 eV, which makes the least direct gap 1.45 eV, as in HSE06. The band gap in HSE06 is 1.40 eV, and without phonons nothing is absorbed between the two.", "The transition across r²SCAN+U+rVV10's least direct gap, at the zone-boundary point k = (0, 1, 0), is forbidden or nearly so: its Kane energy 2|p|²/m is under 0.01 eV. The first transition at that point whose mean Kane energy is 1 eV or more lies 2.61 eV higher.", "Some polarisation reaches 1 per μm at 1.68 eV, and at 1.86 eV all of them do, a spread of 0.18 eV. The first polarisation lies at 50° from a and the last at 29° from c, 89° apart.", "Up to 8 eV, the mean ε₂, smoothed by 0.1 eV, has peaks of 3.7 at 2.1 eV, 4.6 at 4.1 eV and 5.3 at 5.1 eV.", "Light of 589 nm lies above the direct gap, so the index there is the real part of a complex one, which we haven't tested and which can change fast with the wavelength. The mean index doesn't rise from 656 nm to 486, where it is 2.91 and 2.25, so it has no Abbe number.", "Sunlight (AM1.5G) offers 32.9 mA/cm² above the band gap of 1.40 eV, of which a film 500 nm thick on a mirror, with no reflection at its front, absorbs 23.8 by direct transitions. With only the radiative loss of a perfect absorber with that gap, a film's efficiency would be 24.0%. That is as uncertain as the absorption near the edge.", "The shift exceeds the gap that it corrects, so the strength of the absorption near the edge is uncertain. Where that absorption is strong, the index is uncertain too, even at long wavelengths. In a magnet one shift for all transitions is crude, and those within an ion's own shell, which colour many such crystals, are missing. Local fields would lower the index and the absorption most for light polarised perpendicular to its layers. In our tests on four layered semiconductors, that index less the one within the layers was 0.2 to 0.6 too high, so a large birefringence may be half the real one, and a small one many times too small or of the wrong sign. If p, d or f levels of I form a band edge, spin–orbit coupling mixes them, which can brighten a weak or forbidden transition, though not one that parity forbids, and can shrink the spread between polarisations.", "The remaining notes are on the crystal's structure and ground state.", "The magnetic order is undecided, since the lowest states are too close to rank with confidence.", "The gap depends on the order: in r²SCAN+U+rVV10 and on the same k-points, another state, with opposed spins and no net moment, has a gap that is 0.22 eV wider."]}, "run_times": {"this_property": ["HSE06 single point with band energies (8 atoms, 3×3×3 k-mesh, bands at 7 k-points, spin-polarised): 25 s on 16 vCPUs (AMD EPYC 9R45).", "r²SCAN+U+rVV10 single point with independent-particle optics (8 atoms, 160 k-points, 80-point k-mesh for the optics, 113 bands, k·p interpolation between the k-points, spin-polarised): 58 s on 16 vCPUs (Intel Xeon).", "r²SCAN+U+rVV10 single point with independent-particle optics (8 atoms, 160 k-points, 1 k-point for the optics, 24 empty bands, spin-polarised): 64 s on 16 vCPUs (Intel Xeon).", "Together these used 39 vCPU-minutes."]}}